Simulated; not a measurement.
{"material": "P-3m1 PtSe₂(0001) on Pm-3m NbRh₃(100)", "family": "joints between two conductors", "design": {"substrate": "NbRh3", "film": "PtSe2", "fit": 1}, "method": "One abrupt interface between two stoichiometric slabs in vacuum, at 0 K, with the film strained to the substrate. Indices are on the axes of each space group's standard setting. Each crystal was relaxed beforehand in r²SCAN+rVV10 in VASP. The learned potential PET-MAD ranked its faces and endings, and with D3 chose the arrangement, and but for magnetic metals and some other magnets set the film's thinning and inner displacements and each slab's far face, which DFT holds as they are. r²SCAN+rVV10 in our DFT code (PAW, 480 eV, dipole correction) relaxed up to 6 Å on each side of the interface, and the same atoms of each slab alone, for up to three pairs of endings. The values are those of the pair with the highest work of separation less the cost of its two cuts, which is the potential's less what the bare slabs gain in DFT.", "check_against_measurements": {"summary": "The works were compared with published values for 30 pairs. The 6 pairs of solid elements, whose values rest on estimated surface energies, were 0.27 J/m² off (root mean square), but the 24 of a metal on a carbide, nitride or boride, mostly measured as liquid drops and then raised by 28% (the median by which the solid metals' calculated surface energies exceed their liquids' measured surface tensions), were 1.3 J/m² too high on average, and their differences hardly beat predicting none (1.15 against 1.26 J/m²). The work functions of 41 faces, nearly all of elements, were 0.31 eV off, and 0.11 eV too low on average. Works between other compounds, and the distance, are unchecked. About a fifth of the library was added after this comparison: most of its magnets, ordered alloys and semimetals, every crystal of over 24 atoms, and those with Pr, Nd or a noble gas.", "properties": {"work of separation": {"bar": "missed, with an error in a change of 1.18 J/m², against a bar of 0.45 and 1.44 for predicting no change", "least_change_taken_as_resolved": "1.45 J/m²"}, "contact potential": {"bar": "missed, with an error in a change of 0.41 eV, against a bar of 0.30 and 0.82 for predicting no change", "least_change_taken_as_resolved": "0.45 eV"}}}, "warnings": ["Nothing tests how far the two crystals would react in time, or whether this interface could be grown. Other faces, endings or oxygen contents can give very different values."], "caution": "Some of these results are doubtful; see the notes after them.", "substrate": {"formula": "NbRh3", "space_group": "Pm-3m", "lattice_lengths_A": [3.86, 3.86, 3.86], "face": "(100)", "cells_in_the_ending": 1, "outer_planes_before_relaxing": "NbRh, Rh₂ at 1.9 Å", "on_the_relaxed_bare_face": "each element's outermost atom lies at a depth of 0.0 Å for Rh and 0.1 Å for Nb", "bare_work_function_eV": 4.89}, "film": {"formula": "PtSe2", "space_group": "P-3m1", "lattice_lengths_A": [3.73, 3.73, 5.346], "face": "(0001)", "cells_in_the_ending": 1, "outer_planes_before_relaxing": "Se, Pt at 1.3 Å, Se at 2.6 Å", "on_the_relaxed_bare_face": "each element's outermost atom lies at a depth of 0.0 Å for Se and 1.3 Å for Pt", "note": "The lattice lengths are the unstrained crystal's, and the bare levels the strained film's.", "bare_work_function_eV": 4.97}, "fit": "6 cells of PtSe₂(0001) on 5 of NbRh₃(100), with [11-20] along [010], in 74.5 Å² and 114 atoms; the film is strained by +3.5% and −0.4% in the plane and −2.1% along its normal", "values": {"work_of_separation_J_per_m2": 2.15, "shortest_distance_across_A": 2.35, "contact_potential_eV": 0.08}, "standard_errors": {"contact_potential_eV": 0.11}, "definitions": {"work_of_separation_J_per_m2": "The energy to part the interface into two relaxed slabs, with the film still strained.", "shortest_distance_across_A": "The shortest distance between an atom of the substrate and one of the film.", "contact_potential_eV": "The film's work function less the substrate's, on the bare faces that join.", "standard_errors": "Rough allowances for tied endings, a field in a slab, charge in r²SCAN's bands or a semimetal's gap on the k-mesh. They aren't statistical, and leave out the method's own error."}, "search": ["the learned potential PET-MAD, with D3's dispersion, relaxed 32 placings of 2 pairs of endings, and has a work of separation of 2.33 J/m² for this one", "NbRh₃ ends, before relaxing and in one cell of its face, in NbRh, Rh₂ at 1.9 Å", "PtSe₂ ends, before relaxing and in one cell of its face, in Se, Pt at 1.3 Å, Se at 2.6 Å"], "other_endings": ["in the same DFT with NbRh₃ ending in Rh₂, NbRh at 1.9 Å, which ranks 0.11 J/m² behind: contact potential +0.31 eV and work of separation 2.04 J/m², with a bare work function of 4.66 eV for NbRh₃ and Se–Rh nearest across (its joined cell's furthest atom, of Pt, moved 0.29 Å)"], "bonding": "shortest distance across 2.35 Å (Se–Rh, the film's atom first); contacts within 1.17 times their covalent radii and 0.7 Å of both atoms' shortest: Se–Rh 8.1 per nm² at 2.35–2.66 Å, Se–Nb 8.1 per nm² at 2.59–2.73 Å", "structure": {"cell_A": [[3.86, 0.0, 0.0], [0.0, 19.298, 0.0], [0.0, 0.0, 38.4]], "symbols": "Rh Rh Nb Rh Rh Rh Nb Rh Rh Rh Nb Rh Rh Rh Nb Rh Rh Rh Nb Rh Rh Rh Nb Rh Rh Rh Nb Rh Rh Rh Nb Rh Rh Rh Nb Rh Rh Rh Nb Rh Rh Rh Nb Rh Rh Rh Nb Rh Rh Rh Nb Rh Rh Rh Nb Rh Rh Rh Nb Rh Se Pt Se Se Pt Se Se Pt Se Se Pt Se Se Pt Se Se Pt Se Se Pt Se Se Pt Se Se Pt Se Se Pt Se Se Pt Se Se Pt Se Se Pt Se Se Pt Se Se Pt Se Se Pt Se Se Pt Se Se Pt Se", "substrate_atoms": 60, "positions_from_the_learned_potential_A": [[0.0, 1.93, 6.94], [1.93, 19.3, 6.94], [0.0, 19.3, 8.7], [1.93, 1.93, 8.74], [0.0, 1.93, 10.67], [1.93, 19.3, 10.67], [3.86, 19.29, 12.54], [1.93, 1.92, 12.58], [0.0, 1.92, 14.49], [1.93, 19.29, 14.56], [0.0, 0.07, 16.43], [1.93, 1.96, 16.35], [0.0, 5.79, 6.94], [1.93, 3.86, 6.94], [0.0, 3.86, 8.7], [1.93, 5.79, 8.74], [0.0, 5.79, 10.67], [1.93, 3.86, 10.67], [3.86, 3.86, 12.52], [1.93, 5.8, 12.59], [3.85, 5.79, 14.52], [1.92, 3.88, 14.51], [3.86, 3.87, 16.32], [1.92, 5.8, 16.4], [0.0, 9.65, 6.94], [1.93, 7.72, 6.94], [0.0, 7.72, 8.7], [1.93, 9.65, 8.74], [0.0, 9.65, 10.67], [1.93, 7.72, 10.67], [3.86, 7.72, 12.52], [1.93, 9.65, 12.6], [3.86, 9.64, 14.55], [1.92, 7.72, 14.51], [3.85, 7.69, 16.36], [1.93, 9.62, 16.43], [0.0, 13.51, 6.94], [1.93, 11.58, 6.94], [0.0, 11.58, 8.7], [1.93, 13.51, 8.74], [0.0, 13.51, 10.67], [1.93, 11.58, 10.67], [3.86, 11.57, 12.53], [1.93, 13.51, 12.59], [0.0, 13.49, 14.5], [1.93, 11.56, 14.55], [3.86, 11.58, 16.34], [1.93, 13.51, 16.4], [0.0, 17.37, 6.94], [1.93, 15.44, 6.94], [0.0, 15.44, 8.7], [1.93, 17.37, 8.74], [0.0, 17.37, 10.67], [1.93, 15.44, 10.67], [0.0, 15.45, 12.54], [1.93, 17.37, 12.61], [0.0, 17.38, 14.59], [1.93, 15.45, 14.54], [3.86, 15.39, 16.32], [1.94, 17.38, 16.44], [0.07, 15.52, 31.46], [2.0, 16.57, 30.18], [2.0, 14.41, 28.92], [0.08, 15.42, 26.26], [2.0, 16.48, 24.99], [2.0, 14.31, 23.71], [0.06, 15.37, 21.21], [1.98, 16.33, 19.86], [1.98, 14.06, 18.72], [2.0, 12.31, 31.46], [0.07, 13.36, 30.18], [0.07, 11.19, 28.92], [2.01, 12.21, 26.26], [0.07, 13.26, 24.99], [0.07, 11.1, 23.71], [1.99, 12.14, 21.42], [0.05, 13.13, 20.12], [0.05, 11.0, 18.84], [0.07, 9.09, 31.46], [2.0, 10.14, 30.18], [2.0, 7.97, 28.92], [0.08, 8.99, 26.26], [2.0, 10.04, 24.99], [2.0, 7.88, 23.71], [0.05, 8.83, 21.21], [1.98, 9.91, 20.01], [1.9, 7.77, 18.28], [2.0, 5.87, 31.46], [0.07, 6.92, 30.18], [0.07, 4.76, 28.92], [2.01, 5.77, 26.26], [0.07, 6.83, 24.99], [0.07, 4.66, 23.71], [2.1, 5.71, 21.3], [0.12, 6.7, 19.99], [0.13, 4.52, 18.8], [0.07, 2.66, 31.46], [2.0, 3.71, 30.18], [2.0, 1.54, 28.92], [0.08, 2.56, 26.26], [2.0, 3.61, 24.99], [2.0, 1.45, 23.71], [0.1, 2.41, 21.32], [2.05, 3.51, 20.1], [1.99, 1.44, 18.64], [2.0, 18.74, 31.46], [0.07, 0.49, 30.18], [0.07, 17.62, 28.92], [2.01, 18.64, 26.26], [0.07, 0.39, 24.99], [0.07, 17.53, 23.71], [1.99, 18.51, 21.01], [0.07, 0.3, 19.77], [0.03, 17.29, 18.23]], "relaxed_positions_A": [[0.0, 1.93, 6.94], [1.93, 19.3, 6.94], [0.0, 19.3, 8.7], [1.93, 1.93, 8.74], [0.0, 1.93, 10.67], [1.93, 19.3, 10.67], [3.86, 19.3, 12.55], [1.93, 1.92, 12.59], [-0.0, 1.93, 14.51], [1.93, 19.29, 14.56], [-0.01, 0.1, 16.39], [1.93, 1.96, 16.41], [0.0, 5.79, 6.94], [1.93, 3.86, 6.94], [0.0, 3.86, 8.7], [1.93, 5.79, 8.74], [0.0, 5.79, 10.67], [1.93, 3.86, 10.67], [3.86, 3.86, 12.54], [1.93, 5.8, 12.58], [3.85, 5.8, 14.54], [1.92, 3.88, 14.53], [3.86, 3.88, 16.34], [1.92, 5.78, 16.43], [0.0, 9.65, 6.94], [1.93, 7.72, 6.94], [0.0, 7.72, 8.7], [1.93, 9.65, 8.74], [0.0, 9.65, 10.67], [1.93, 7.72, 10.67], [3.86, 7.73, 12.54], [1.93, 9.65, 12.59], [3.85, 9.64, 14.58], [1.92, 7.73, 14.51], [3.85, 7.69, 16.35], [1.92, 9.64, 16.47], [0.0, 13.51, 6.94], [1.93, 11.58, 6.94], [0.0, 11.58, 8.7], [1.93, 13.51, 8.74], [0.0, 13.51, 10.67], [1.93, 11.58, 10.67], [3.86, 11.57, 12.55], [1.93, 13.51, 12.59], [0.0, 13.51, 14.53], [1.92, 11.57, 14.57], [3.86, 11.57, 16.35], [1.93, 13.5, 16.5], [0.0, 17.37, 6.94], [1.93, 15.44, 6.94], [0.0, 15.44, 8.7], [1.93, 17.37, 8.74], [0.0, 17.37, 10.67], [1.93, 15.44, 10.67], [-0.0, 15.44, 12.55], [1.93, 17.37, 12.62], [-0.0, 17.39, 14.6], [1.93, 15.44, 14.58], [3.86, 15.37, 16.31], [1.93, 17.39, 16.49], [0.11, 15.5, 31.51], [2.04, 16.55, 30.24], [2.04, 14.38, 28.98], [0.11, 15.4, 26.31], [2.04, 16.45, 25.04], [2.04, 14.29, 23.77], [0.15, 15.35, 21.31], [2.06, 16.24, 20.07], [2.03, 14.05, 18.83], [2.04, 12.28, 31.51], [0.11, 13.33, 30.24], [0.11, 11.16, 28.98], [2.04, 12.18, 26.31], [0.11, 13.23, 25.04], [0.11, 11.07, 23.77], [2.03, 12.08, 21.48], [0.11, 13.1, 20.22], [0.08, 11.0, 18.88], [0.11, 9.06, 31.51], [2.04, 10.11, 30.24], [2.04, 7.95, 28.98], [0.11, 8.96, 26.31], [2.04, 10.02, 25.04], [2.04, 7.85, 23.77], [0.09, 8.81, 21.26], [2.02, 9.89, 20.06], [1.9, 7.74, 18.23], [2.04, 5.85, 31.51], [0.11, 6.9, 30.24], [0.11, 4.73, 28.98], [2.04, 5.75, 26.31], [0.11, 6.8, 25.04], [0.11, 4.64, 23.77], [2.13, 5.7, 21.35], [0.17, 6.65, 20.13], [0.16, 4.53, 18.84], [0.11, 2.63, 31.51], [2.04, 3.68, 30.24], [2.04, 1.51, 28.98], [0.11, 2.53, 26.31], [2.04, 3.58, 25.04], [2.04, 1.42, 23.77], [0.11, 2.35, 21.34], [2.06, 3.49, 20.16], [2.01, 1.44, 18.7], [2.04, 18.71, 31.51], [0.11, 0.46, 30.24], [0.11, 17.6, 28.98], [2.04, 18.61, 26.31], [0.11, 0.37, 25.04], [0.11, 17.5, 23.77], [2.01, 18.47, 21.09], [0.09, 0.26, 19.84], [-0.03, 17.35, 18.19]], "largest_force_eV_per_A": 0.049}, "notes_on_the_results": {"warnings": ["PtSe₂ has few states at its Fermi level, which its faces, strain or doping can therefore move, and it's calculated without spin–orbit coupling. On this k-mesh its slab shows a gap of 0.22 eV, within which that level is unsure, and the standard errors allow half of it.", "The calculated cell of PtSe₂ differs in shape from its measured one by over 5%, so the fit and the strains may not be the real crystal's."]}, "run_times": ["structure search with the learned potential PET-MAD and D3 (114 atoms): 221 s on 16 vCPUs (AMD EPYC).", "r²SCAN+rVV10 relaxation of a slab in our DFT code, 5 runs (54 to 114 atoms): 49 to 855 s each on 16 vCPUs (AMD EPYC, Intel Xeon).", "r²SCAN+rVV10 single point of a slab in our DFT code, 2 runs (114 atoms): 516 to 684 s each on 60 vCPUs (Intel Xeon).", "r²SCAN+rVV10 single point of a slab in our DFT code, 3 runs (54 to 60 atoms): 187 to 295 s each on 16 vCPUs (Intel Xeon)."]}